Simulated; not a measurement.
{"series": "the step X–H + H in a bond of the channel → bare X + H₂, in a cell of charge +1 (X is the site's own atom), at the dangling bonds in a stack of SiO₂ on Si(001) (model 3)", "what_changes": "the site", "about": "These values are gathered from the members' own records, and the series may have further members that aren't given here. A pair of members is compared in the methods that have both. The methods disagree on it if two put it in opposite orders, each by more than any stated margin, and it's otherwise too close to tell if one is within that margin. Signs are counted likewise. A percentage is null where the mean size is within the margin. Agreement between methods doesn't show that they're right.", "quantities": [{"quantity": "the barrier from the start, in eV", "methods_and_checks": ["Plane-wave PAW DFT, with waves that fade out about a cutoff of 510 eV and end at 561, the one k-point (¼, ¼, ¼) and 0.01 eV of Gaussian smearing. A learned potential proposed each route, and r²SCAN and HSE06 each relaxed its ends and its elastic band, unless a member's note says otherwise. The other hybrids are single points on HSE06's path, and the other functionals on r²SCAN's. Each member has its own lowest route, so the partner atoms can differ, as well as what the series changes. A route has a start and an end. Each is this route's own local minimum, with the reactants or the products side by side, and their lowest form can lie well under it. A site alone was relaxed once from the clean stack's structure, with no search for lower forms. Against 10 measured activation energies of H₂'s reaction with dangling bonds and of the H's loss, with zero-point terms, HSE06 was 0.35 eV off on average (16% of their size). That missed our marks, but beat predicting no change between like cases. The others' mean misses were: HISS 0.36 eV (17%), r²SCAN 0.39 eV (18%). At the Si and Ge of a channel, its barriers counted from H₂ in the gas were on average 0.33 eV too low (21%), and its energies to free an H atom 0.48 eV too high (18%). Some of the measured barriers count from H₂ dissolved in the oxide, which could move that first error by 0.1 eV (6%) either way. Those are all in Si, SiGe, SiC or SiO₂, and no other material's, passivant's or step's energy was checked. For SiO₂ on Si(001) (model 3), the HSE06 barrier for holes from Si into amorphous SiO₂, as a mean over its interfaces, is 0.69 eV (15%) under the median of 4 laboratories' measurements. For SiO₂ on Si(001) (model 3), the HSE06 barrier for electrons from the valence edge of Si into amorphous SiO₂, as a mean over its interfaces, is 0.55 eV (13%) under the median of 2 laboratories' measurements. On SiO₂ on Si(001) (model 3): The disorder of so small a cell leaves a built-in field of about 0.5 V/nm in the film, in HSE06, which shifts its levels with depth."], "members": [{"member": "a dangling bond on Si, backed by three Si, at H110, 0.8 Å into the Si from interface 2, Si(001) under SiO₂", "note": "In HSE06 and r²SCAN the end's H₂ is stretched, so it is bound to the site and not free. In r²SCAN another route's start, with the reactants placed otherwise, lies 0.53 eV under this one's, so the barrier from there is that much higher.", "HSE06": 0.84, "HISS": 0.99, "r²SCAN": 0.83}, {"member": "a dangling bond on Si, backed by two Si and one O, at H111, 0.7 Å into the Si from interface 2, Si(001) under SiO₂", "note": "In HSE06 and r²SCAN the end's H₂ is stretched, so it is bound to the site and not free.", "HSE06": 1.1, "HISS": 1.35, "r²SCAN": 1.0}], "agreement": {"margin": 0.05, "all methods": {"on_each_member's_sign": {"agree": 2, "disagree": 0}, "on_each_pair's_order": {"agree": 1, "disagree": 0}}, "HISS against HSE06": {"on_each_member's_sign": {"agree": 2, "disagree": 0}, "on_each_pair's_order": {"agree": 1, "disagree": 0}, "mean_difference": 0.2, "mean_absolute_difference_as_percent_of_the_mean_size": 20.6, "mean_absolute_difference_in_changes_between_members_as_percent_of_their_mean_size": 38.5}, "r²SCAN against HSE06": {"on_each_member's_sign": {"agree": 2, "disagree": 0}, "on_each_pair's_order": {"agree": 1, "disagree": 0}, "mean_difference": -0.055, "mean_absolute_difference_as_percent_of_the_mean_size": 5.7, "mean_absolute_difference_in_changes_between_members_as_percent_of_their_mean_size": 34.6}}}, {"quantity": "the reverse barrier, in eV", "methods_and_checks": ["Plane-wave PAW DFT, with waves that fade out about a cutoff of 510 eV and end at 561, the one k-point (¼, ¼, ¼) and 0.01 eV of Gaussian smearing. A learned potential proposed each route, and r²SCAN and HSE06 each relaxed its ends and its elastic band, unless a member's note says otherwise. The other hybrids are single points on HSE06's path, and the other functionals on r²SCAN's. Each member has its own lowest route, so the partner atoms can differ, as well as what the series changes. A route has a start and an end. Each is this route's own local minimum, with the reactants or the products side by side, and their lowest form can lie well under it. A site alone was relaxed once from the clean stack's structure, with no search for lower forms. Against 10 measured activation energies of H₂'s reaction with dangling bonds and of the H's loss, with zero-point terms, HSE06 was 0.35 eV off on average (16% of their size). That missed our marks, but beat predicting no change between like cases. The others' mean misses were: HISS 0.36 eV (17%), r²SCAN 0.39 eV (18%). At the Si and Ge of a channel, its barriers counted from H₂ in the gas were on average 0.33 eV too low (21%), and its energies to free an H atom 0.48 eV too high (18%). Some of the measured barriers count from H₂ dissolved in the oxide, which could move that first error by 0.1 eV (6%) either way. Those are all in Si, SiGe, SiC or SiO₂, and no other material's, passivant's or step's energy was checked. For SiO₂ on Si(001) (model 3), the HSE06 barrier for holes from Si into amorphous SiO₂, as a mean over its interfaces, is 0.69 eV (15%) under the median of 4 laboratories' measurements. For SiO₂ on Si(001) (model 3), the HSE06 barrier for electrons from the valence edge of Si into amorphous SiO₂, as a mean over its interfaces, is 0.55 eV (13%) under the median of 2 laboratories' measurements. On SiO₂ on Si(001) (model 3): The disorder of so small a cell leaves a built-in field of about 0.5 V/nm in the film, in HSE06, which shifts its levels with depth."], "members": [{"member": "a dangling bond on Si, backed by three Si, at H110, 0.8 Å into the Si from interface 2, Si(001) under SiO₂", "note": "In HSE06 and r²SCAN the end's H₂ is stretched, so it is bound to the site and not free. In r²SCAN another route's start, with the reactants placed otherwise, lies 0.53 eV under this one's, so the barrier from there is that much higher.", "HSE06": 0.37, "HISS": 0.43, "r²SCAN": 0.32}, {"member": "a dangling bond on Si, backed by two Si and one O, at H111, 0.7 Å into the Si from interface 2, Si(001) under SiO₂", "note": "In HSE06 and r²SCAN the end's H₂ is stretched, so it is bound to the site and not free.", "HSE06": 0.73, "HISS": 0.9, "r²SCAN": 0.57}], "agreement": {"margin": 0.05, "all methods": {"on_each_member's_sign": {"agree": 2, "disagree": 0}, "on_each_pair's_order": {"agree": 1, "disagree": 0}}, "HISS against HSE06": {"on_each_member's_sign": {"agree": 2, "disagree": 0}, "on_each_pair's_order": {"agree": 1, "disagree": 0}, "mean_difference": 0.115, "mean_absolute_difference_as_percent_of_the_mean_size": 20.9, "mean_absolute_difference_in_changes_between_members_as_percent_of_their_mean_size": 30.6}, "r²SCAN against HSE06": {"on_each_member's_sign": {"agree": 2, "disagree": 0}, "on_each_pair's_order": {"agree": 1, "disagree": 0}, "mean_difference": -0.105, "mean_absolute_difference_as_percent_of_the_mean_size": 19.1, "mean_absolute_difference_in_changes_between_members_as_percent_of_their_mean_size": 30.6}}}, {"quantity": "the reaction energy, in eV", "methods_and_checks": ["Plane-wave PAW DFT, with waves that fade out about a cutoff of 510 eV and end at 561, the one k-point (¼, ¼, ¼) and 0.01 eV of Gaussian smearing. A learned potential proposed each route, and r²SCAN and HSE06 each relaxed its ends and its elastic band, unless a member's note says otherwise. The other hybrids are single points on HSE06's path, and the other functionals on r²SCAN's. Each member has its own lowest route, so the partner atoms can differ, as well as what the series changes. A route has a start and an end. Each is this route's own local minimum, with the reactants or the products side by side, and their lowest form can lie well under it. A site alone was relaxed once from the clean stack's structure, with no search for lower forms. Against 10 measured activation energies of H₂'s reaction with dangling bonds and of the H's loss, with zero-point terms, HSE06 was 0.35 eV off on average (16% of their size). That missed our marks, but beat predicting no change between like cases. The others' mean misses were: HISS 0.36 eV (17%), r²SCAN 0.39 eV (18%). At the Si and Ge of a channel, its barriers counted from H₂ in the gas were on average 0.33 eV too low (21%), and its energies to free an H atom 0.48 eV too high (18%). Some of the measured barriers count from H₂ dissolved in the oxide, which could move that first error by 0.1 eV (6%) either way. Those are all in Si, SiGe, SiC or SiO₂, and no other material's, passivant's or step's energy was checked. For SiO₂ on Si(001) (model 3), the HSE06 barrier for holes from Si into amorphous SiO₂, as a mean over its interfaces, is 0.69 eV (15%) under the median of 4 laboratories' measurements. For SiO₂ on Si(001) (model 3), the HSE06 barrier for electrons from the valence edge of Si into amorphous SiO₂, as a mean over its interfaces, is 0.55 eV (13%) under the median of 2 laboratories' measurements. On SiO₂ on Si(001) (model 3): The disorder of so small a cell leaves a built-in field of about 0.5 V/nm in the film, in HSE06, which shifts its levels with depth."], "members": [{"member": "a dangling bond on Si, backed by three Si, at H110, 0.8 Å into the Si from interface 2, Si(001) under SiO₂", "note": "In HSE06 and r²SCAN the end's H₂ is stretched, so it is bound to the site and not free. In r²SCAN another route's start, with the reactants placed otherwise, lies 0.53 eV under this one's, so the barrier from there is that much higher.", "HSE06": 0.47, "HISS": 0.56, "r²SCAN": 0.51}, {"member": "a dangling bond on Si, backed by two Si and one O, at H111, 0.7 Å into the Si from interface 2, Si(001) under SiO₂", "note": "In HSE06 and r²SCAN the end's H₂ is stretched, so it is bound to the site and not free.", "HSE06": 0.38, "HISS": 0.45, "r²SCAN": 0.43}], "agreement": {"margin": 0.05, "all methods": {"on_each_member's_sign": {"agree": 2, "disagree": 0}, "on_each_pair's_order": {"agree": 1, "disagree": 0}}, "HISS against HSE06": {"on_each_member's_sign": {"agree": 2, "disagree": 0}, "on_each_pair's_order": {"agree": 1, "disagree": 0}, "mean_difference": 0.08, "mean_absolute_difference_as_percent_of_the_mean_size": 18.8, "mean_absolute_difference_in_changes_between_members_as_percent_of_their_mean_size": 22.2}, "r²SCAN against HSE06": {"on_each_member's_sign": {"agree": 2, "disagree": 0}, "on_each_pair's_order": {"agree": 1, "disagree": 0}, "mean_difference": 0.045, "mean_absolute_difference_as_percent_of_the_mean_size": 10.6, "mean_absolute_difference_in_changes_between_members_as_percent_of_their_mean_size": 11.1}}}]}